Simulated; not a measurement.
{"formula": "La5Zn5Ga2", "space_group": "C2/m", "property": "orbital make-up of the electronic states", "method": {"name": "r²SCAN, with Löwdin's projections of the states", "program": "our DFT code", "known_error": "In our tests on 61 crystals, our DFT code and VASP agreed within 0.05 eV on a centre and 1 point on a share nine times in ten, but another choice of orbitals often changes a share by 10 to 60% of itself, and typically moves a centre by 0.1 eV, or by 0.3 for an early metal's d and 0.7 for a metal's p."}, "notes": ["Our DFT code projects the states on free atoms' orbitals, made orthogonal by Löwdin's method, and our own script averages over energy, so counts and shares are approximate.", "A shell's centre is the mean energy of the middle 80% of its filled states, over all its element's atoms, and its marks are the means around their 10% and 90% points. Its count includes its share of the bonds, so a formally empty shell has one too.", "In our tests against measurement (in arXiv:1505.05245 and arXiv:2007.11150), r²SCAN put the d states of Zn and Cd 1.6 to 3.2 eV too high.", "Energies are from the Fermi level, and states are counted down to −12 eV, or −17 for La 5d, Zn 3d, Ga 4s and Ga 4p. A shell may have gaps between its marks, so its centre is a mean and needn't be a level. Weight in a distant band can pull a mark far out, and the centre too.", "Densities of states are of both spins, and are converged to about 5%, except beside narrow peaks and in dips. Those at the Fermi level are averaged over about 0.1 eV, so beside a steep edge they take in its tail.", "The rest of the states lies in shells that aren't named, such as most elements' outer s, or in no orbital, as between the atoms. Most metals' empty p shells aren't projected on, so their neighbours' counts and shares take in part of that weight.", "The d shell of La is wide enough to take in part of the neighbours' states, so its weight in the filled states and at the Fermi level can be too high.", "The f shell of La is empty in the free atom, so its count is mixed in from other states, and its weight in the filled states and at the Fermi level depends much on the projection."], "values": {"filled_shells": {"La 5d": {"electrons_per_atom": 2.5, "centre_eV": -1.51, "lower_mark_eV": -5.2, "upper_mark_eV": -0.2}, "La 4f": {"electrons_per_atom": 0.1, "centre_eV": -1.04, "lower_mark_eV": -4.3, "upper_mark_eV": -0.1}, "Zn 3d": {"electrons_per_atom": 9.9, "centre_eV": -7.2, "lower_mark_eV": -7.5, "upper_mark_eV": -6.9}, "Ga 4s": {"electrons_per_atom": 1.3, "centre_eV": -6.13, "lower_mark_eV": -7.8, "upper_mark_eV": -2.7}, "Ga 4p": {"electrons_per_atom": 2.7, "centre_eV": -1.73, "lower_mark_eV": -4.9, "upper_mark_eV": -0.4}}, "states_at_the_fermi_level_per_eV_per_atom": 0.84, "mean_states_per_eV_per_atom_in_ranges_from_the_fermi_level": {"−1.5 to 0 eV": 0.81, "−0.3 to 0 eV": 0.94, "0 to 0.3 eV": 0.89, "0 to 1.5 eV": 0.76}, "shares_at_the_fermi_level_percent": {"La 5d": 67, "Ga 4p": 8, "La 4f": 5, "Zn 3d": 1, "the rest": 19}, "states_at_the_fermi_level_per_eV_per_atom_of_its_element": {"La 5d": 1.35, "La 4f": 0.11, "Zn 3d": 0.012, "Ga 4s": 0.02, "Ga 4p": 0.4}}, "structure": {"cell": {"a": 15.863, "b": 4.33, "c": 11.576, "beta": 129.5}, "sites": [["La", "2a", 0, 0, 0], ["La", "4i", 0.301, 0, 0.397], ["La", "4i", 0.3799, 0, 0.1943], ["Zn", "2c", 0, 0, 0.5], ["Zn", "4i", 0.0766, 0, 0.3504], ["Zn", "4i", 0.2986, 0, 0.8617], ["Ga", "4i", 0.3959, 0, 0.7395]], "relaxed_in": "r²SCAN", "starting_structure": "a calculated one from the Alexandria database"}, "ground_state": {"method": "r²SCAN", "program": "our DFT code", "energy_above_hull_meV_per_atom": 94, "magnetic_order": "none"}, "notes_on_the_results": {"notes": ["Within 1.5 eV of the Fermi level the density of states, per eV and atom and averaged over about 0.1 eV, is highest (1.13) at the upper end of that range. Within 1.5 eV of the Fermi level it is lowest (0.52) at the lower end of that range."]}, "run_times": {"this_property": ["Our DFT code, r²SCAN single point with density of states (12 atoms, 9×9×9 k-mesh, 16×16×16 k-mesh for the density of states): 22 min on 16 vCPUs (Intel Xeon)."]}}